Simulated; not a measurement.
{"formula": "BiOBr", "space_group": "P4/nmm", "property": "the electronic and static permittivities, Born charges and optical vibrations at Γ", "method": {"name": "the dielectric response, starting from the crystal as relaxed in r²SCAN+D4", "program": "our DFT code", "run_in": "r²SCAN+D4", "as_run": ["Our DFT code calculated the response to a field by perturbation theory in r²SCAN, and the vibrations at Γ from displacements in r²SCAN+D4, for the relaxed crystal."], "by_quantity": ["birefringence: r²SCAN, of the electrons alone, at long wavelengths; in size", "electronic permittivity: r²SCAN", "refractive index: r²SCAN, of the electrons alone, at long wavelengths"], "in_general": "Perturbation theory gives the electronic permittivity and, except in most magnets, the Born charges. Where it can't take the ground state's functional, another stands in. Harmonic vibrations give the ions' part. Against measurements, r²SCAN's electronic permittivity was typically 5% off (HSE06's 2%), at worst 31% high or 66% low, and the top frequency 3%. Across 120 crystals, r²SCAN's static permittivity was typically 4% off below 20, and 21% above. Our DFT code gives the electrons' response and force constants. A repeat uses VASP. Our own scripts take slopes where runs give only forces or Berry phases, impose symmetry and sum rules, find the modes, and apply Gonze and Lee's formulas."}, "notes": ["Our DFT code calculated the response to a field by perturbation theory in r²SCAN, and the vibrations at Γ from displacements in r²SCAN+D4, for the relaxed crystal."], "values": {"electronic_permittivity": "5.93 (in r²SCAN)", "static_permittivity": 48.0, "refractive_index": "2.436 (in r²SCAN)", "birefringence": "0.384 (in r²SCAN)", "lowest_optical_vibration_at_Γ_in_cm⁻¹": 58, "highest_vibration_at_Γ_without_the_longitudinal_shift_in_cm⁻¹": 474, "highest_vibration_at_Γ_with_the_longitudinal_shift_in_cm⁻¹": 525}, "structure": {"origin_choice": 2, "cell": {"a": 3.919, "c": 8.274}, "sites": [["Bi", "2c", 0.25, 0.25, 0.1506], ["O", "2a", 0.75, 0.25, 0], ["Br", "2c", 0.25, 0.25, 0.6607]], "relaxed_in": "r²SCAN+D4", "starting_structure": "a measured one from the Crystallography Open Database"}, "notes_on_the_results": {"notes": ["Electronic permittivity ε∞, with the ions held: 6.54 in the plane of a and b and 4.72 along c, with a mean of 5.93. Well below the gap and above the vibrations, the mean gives a refractive index of 2.436, and the birefringence is 0.384, with the lower index for a field along c.", "Born charges in e, as means over directions: Bi +4.86 (principal values +3.23, +5.67 and +5.67), O −3.06 (principal values −3.54, −3.54 and −2.11), Br −1.79 (principal values −2.13, −2.13 and −1.12).", "Static permittivity, with the ions free and the cell held: 67.7 in the plane of a and b and 8.45 along c, with a mean of 48.0. Of the 42.0 that the ions add to the mean, 35.3 comes from the vibration at 58 cm⁻¹ (kinetic energy 70% Br and 29% Bi) and 5.48 from that at 268 cm⁻¹ (94% O). The polar vibrations' mean frequency, weighted by what each adds and taken over inverse squares, is 63 cm⁻¹.", "Optical vibrations at Γ, without the longitudinal shift, in cm⁻¹: 58* (×2), 65 (×2), 86 (×2), 105*, 113, 166, 268* (×2), 386, 433 (×2), 474*. Those marked * are infrared-active. The lowest one's kinetic energy is 70% Br and 29% Bi, and the highest one's 94% O. With the field that a long polar wave brings, the highest frequency in any direction is 525 cm⁻¹."]}, "run_times": {"this_calculation": ["Our DFT code, r²SCAN+D4 finite-difference Γ-point phonons with their ground state (6 atoms, 128 k-points): 16 s on 16 vCPUs (AMD EPYC).", "Our DFT code, r²SCAN DFPT permittivity and Born charges with their ground state (6 atoms, 128 k-points, 128-point k-mesh for the density and further k-points of its own for the field's response): 12 s on 4 vCPUs (AMD EPYC).", "Together these used 5.1 vCPU-minutes."]}}